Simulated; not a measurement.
{"formula": "Ti5TaIr6", "space_group": "Immm", "property": "optical response and colour of a metal", "method": {"name": "r²SCAN", "program": "dft", "known_error": "In our tests on 21 metals, its reflectance near 633 nm missed the measured one by 4 percentage points in the median, but by 19 to 28 in copper, TiN and AuAl₂, and in an earlier test by 38 in VN."}, "notes": ["The spectrum is that of independent particles, without local fields or spin–orbit coupling. The free electrons' damping isn't calculated, but taken as 0.1 eV. The transitions between bands are smeared by 0.1 eV, and their lifetimes, which would smooth peaks and dips, are left out.", "A reflectance is a flat surface's at normal incidence, and the colour is that of its mirror reflection in daylight. They and ε are means over polarisations. The film is free-standing and has that mean ε, and the sunlight is AM1.5G. The sphere is far smaller than the wavelength, and a value for a range is a mean over photon energy.", "The lowest plasmon is taken as the first energy at which ε₁ rises through zero with an ε₂ under 2, or under 5 if that zero is sharp. The strongest peak of energy loss can lie far higher. Over 8 eV ε₁ often grazes zero, so the plasmon can be many eV wide, and another zero could have counted. Its energy hasn't been tested against measurement."], "values": {"unscreened_plasma_energy_of_free_electrons_eV": 3.65, "least_unscreened_plasma_energy_over_polarisations_eV": 3.5, "polarisation_of_plasmon_and_onset": "none, as they are those of the mean ε", "lowest_plasmon_eV": 13.42, "interband_onset_eV": null, "reflectance_percent": {"450 nm": 57, "550 nm": 57, "633 nm": 57, "650 nm": 57}, "permittivity_at_633_nm": {"ε1": 14, "ε2": 32}, "interband_ε2": {"0.5 eV": 42, "0.75 eV": 25, "1 eV": 34, "1.25 eV": 28, "1.5 eV": 28, "2 eV": 32, "3 eV": 25, "5 eV": 15}, "colour_CIELAB": {"L*": 80, "a*": 0, "b*": 0, "C*": 1}, "sunlight_absorbed_by_an_opaque_piece_percent": 43, "daylight_through_a_10_nm_film_percent": 13, "width_of_hyperbolic_range_eV": 0.0, "absorption_of_a_small_sphere_in_water_um2_per_um3": {"400 to 700 nm": 8.0, "700 to 1350 nm": 3.3}, "mean_interband_ε2_from_800_to_2500_nm": 30}, "structure": {"cell": {"a": 4.191, "b": 7.008, "c": 12.238}, "sites": [["Ti", "2a", 0, 0, 0], ["Ti", "4i", 0, 0, 0.3533], ["Ti", "4j", 0.5, 0, 0.1843], ["Ta", "2d", 0.5, 0, 0.5], ["Ir", "4h", 0, 0.2835, 0.5], ["Ir", "8l", 0, 0.2293, 0.1676]], "relaxed_in": "r²SCAN", "starting_structure": "a calculated one from the Alexandria database"}, "ground_state": {"method": "r²SCAN", "program": "dft", "energy_above_hull_meV_per_atom": 0, "magnetic_order": "none"}, "notes_on_the_results": {"notes": ["The free electrons' plasma energy is 3.65 eV (3.6 along a, 3.9 along b and 3.5 along c). The mean ε₁ first rises through zero at 0.69 eV, but with an ε₂ of 29 that is too damped to count as a plasmon. The lowest zero that is sharp, or has little loss, is the plasmon at 13.42 eV.", "The mean ε₂ of the transitions between bands is already over 1 at 0.3 eV, the lowest energy that is looked at, so no onset is given. A clear window, in which it stays under 1 just above the plasmon, is looked for only where the plasmon lies under 5 eV.", "The absorption of a small sphere of it in water has no strong, clear peak between 0.5 and 5 eV, but rises to 36 μm² per μm³ by 5 eV. The sphere's plasmon needs ε₁ near −3.5 and a small ε₂.", "From 2.71 eV to 3.99 eV, ε₁ is negative for one polarisation and positive for another, and that is the widest of several such stretches. But to count as hyperbolic it has to be larger in size than ε₂ in both, and no such range is 0.05 eV wide. Within that stretch it comes nearest at 3.66 eV, where ε is −3.2 + 22i along a, 5.2 + 24i along b and −4.6 + 21i along c."]}, "run_times": {"this_property": ["r²SCAN single point with independent-particle optics (12 atoms, 324 k-points, 162-point k-mesh for the optics, 204 bands, k·p interpolation between the k-points): 3.1 min on 4 vCPUs (AMD EPYC)."]}}